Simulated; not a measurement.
{"formula": "Pd2Pt3Sb2", "space_group": "C2/m", "property": "band gap", "method": {"name": "HSE06, without phonons or spin–orbit coupling, but for the values that name the coupling", "program": "dft", "known_error": "In our tests HSE06 closed several narrow gaps, of up to 0.3 eV, and an optical one of 0.75 eV. A zero can also be false where the real crystal has a lower symmetry."}, "caution": "The crystal's structure or ground state is in some doubt; see the notes after the results.", "structure": {"cell": {"a": 9.584, "b": 3.758, "c": 7.93, "beta": 118.59}, "sites": [["Pd", "4i", 0.3327, 0, 0.1431], ["Pt", "2a", 0, 0, 0], ["Pt", "4i", 0.0558, 0, 0.374], ["Sb", "4i", 0.2955, 0, 0.7317]], "relaxed_in": "r²SCAN", "starting_structure": "a calculated one from the Alexandria database"}, "values": {"band_gap_eV": 0.0, "band_gap_with_spin_orbit_eV": 0.0}, "ground_state": {"method": "r²SCAN", "program": "dft", "energy_above_hull_meV_per_atom": 105, "band_gap_eV": 0.0, "band_gap_with_spin_orbit_eV": 0.0, "magnetic_order": "none"}, "notes_on_the_results": {"notes": ["When HSE06 is made self-consistent with spin–orbit coupling, there is still no gap.", "The remaining notes are on the crystal's structure and ground state.", "Started from a learned potential's guess instead, DFT relaxes the crystal into another form, with space group C2/m and 17.76 Å³ per atom, which is 39 meV per atom lower, and which the energy above the hull doesn't count."]}, "run_times": {"this_property": ["HSE06 single point with band energies (7 atoms, 144 k-points, bands at 11 k-points): 35 s on 16 vCPUs (Intel Xeon).", "r²SCAN+SOC single point with band energies (7 atoms, 240 k-points, with a search for the band edges over many further k-points): 54 s on 16 vCPUs (Intel Xeon).", "HSE06+SOC single point with band energies (7 atoms, 144 k-points, bands at 4 k-points): 4.0 min on 32 vCPUs (Intel Xeon).", "Together these used 2.5 vCPU-hours."]}}